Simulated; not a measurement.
{"formula": "In3Sn4", "space_group": "I4/mmm", "property": "Bader charges", "method": {"name": "r²SCAN, with Bader's analysis of the density", "program": "our DFT code", "known_error": "In our tests on over 100 crystals, our DFT code's and VASP's mean charges of an element differed by 0.01 e in the median, and by about 0.3 e at most, in perchlorates, where our DFT code's match a calculation with all the electrons."}, "notes": ["A Bader charge is not an oxidation state: in a salt it's usually smaller, and in an alloy it also counts how the atoms share the space.", "Our own script averages the atoms' charges, and gives any maximum of the density on a bond between two like atoms of a non-metal or metalloid to those atoms.", "Electrons between the atoms, as in an electride, count as an atom's unless the density has a maximum there.", "The values leave out spin–orbit coupling.", "The remaining notes are on the crystal's structure and ground state.", "r²SCAN puts grey tin, the reference for Sn, about 0.1 eV per atom too far below white tin, the metal (against the real difference in Mehl et al., arXiv:2010.07168). So a metal's formation energy can be about 0.1 eV too high for each Sn atom, as our fit to measured intermetallics also finds, with a wide scatter. That changes its energy above the hull only where elemental Sn is a competing phase."], "caution": "The crystal's structure or ground state is in some doubt; see the notes after the results.", "values": {"mean_charges_e": {"In": 0.05, "Sn": -0.04}, "mean_basin_volumes_Å3": {"In": 26.2, "Sn": 27.7}}, "structure": {"cell": {"a": 3.236, "c": 36.162}, "sites": [["In", "2a", 0, 0, 0], ["In", "4e", 0, 0, 0.2855], ["Sn", "4e", 0, 0, 0.1433], ["Sn", "4e", 0, 0, 0.4279]], "relaxed_in": "r²SCAN", "starting_structure": "a calculated one from the Alexandria database"}, "ground_state": {"method": "r²SCAN", "program": "our DFT code", "energy_above_hull_meV_per_atom": 135, "magnetic_order": "none"}, "notes_on_the_results": {"notes": ["The remaining notes are on the crystal's structure and ground state.", "The crystal's relaxation moved far from the starting structure."]}, "run_times": {"this_property": ["Our DFT code, r²SCAN single point with Bader charges (7 atoms, 484 k-points): 41 s on 4 vCPUs (Intel Xeon)."]}}